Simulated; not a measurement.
{"material": "amorphous Si₇₁N₁₈H₁₁ at 2.318 g/cm³", "family": "covalent amorphous films", "design": {"base": "Si", "second": "H", "second_percent": 11, "third": "N", "third_percent": 18, "fourth": null, "fourth_percent": 0, "packing": 95}, "nominal_atomic_percent": {"H": 11.0, "N": 18.0, "Si": 71.0}, "method": "Learned potentials (NEPs) cooled 6 melts of about 109 atoms (starting temperature 2800 to 3500 K) at 6.1 to 100 K/ps, at the design's density. Of several coolings of each, the amorphous one of lowest energy was annealed by the learned potential PET-MAD. The amorphous ones were 6 from NEP89. r²SCAN+rVV10 then relaxed each glass's atoms at 0 K. Springs hindered gas molecules from forming while it was hot, and where there is Si they also hinder any O from bonding to C or H. The density is an input. So fast a quench leaves far more dangling bonds than a real film has, and the composition may really crystallise or unmix. VASP then calculated the cells in r²SCAN+rVV10 at one k-point, without spin. A cell counts as relaxed if no force is over 0.15 eV/Å. A learned potential proposes how the ions follow a strain or a field, and directions in which it slides are pinned. That can leave one cell's modulus a fifth too high. The moduli are Voigt's averages, an upper bound. Neighbours are counted within 0.4 Å of the sum of their covalent radii but not across four-membered rings, and their means are over the atoms other than hydrogen. The mean bond length averages each kind of bond's median, and leaves out bonds to hydrogen. The formation energy is from the elements' crystals and molecules, whose runs had their own cutoff and k-meshes, with no correction. The electrons' responses are plain r²SCAN's. The spectrum is of independent electrons on a finer mesh, with the empty bands raised by HSE06's shift. The index is at 633 nm, from ε∞ in a finite field, with that spectrum's dispersion. A defect's absorption can pull a cell's index below √ε∞.", "check_against_measurements": {"summary": "Against measurements on deposited films, at their measured densities, this method's mean error, and its root-mean-square error in a change, were: Young's modulus 15% high and 31% (9 cases, and 4 with no value); index 31% high and 76% (10 cases, and 7 with no value); dielectric constant κ 4% low and 23% (13 cases, and 1 with no value). Over amorphous materials of all sorts, they were 1% high and 2% for 50 bond lengths, and 1% high and 13% for 53 coordination numbers. The index did no better than predicting no change. No formation energy or thermal conductivity was compared.", "properties": {"Young's modulus": {"bar": "missed, with an error in a change of 31%, against a bar of 22% and 143% for predicting no change", "least_change_taken_as_resolved": "37%"}, "dielectric constant κ": {"bar": "missed, with an error in a change of 23%, against a bar of 15% and 40% for predicting no change", "least_change_taken_as_resolved": "27%"}, "mean bond length": {"bar": "missed, with an error in a change of 2.7% among films, against a bar of 2% and 22% for predicting no change", "least_change_taken_as_resolved": "4%"}, "mean coordination number": {"bar": "missed, with an error in a change of 13% (15% among films), against a bar of 10% and 69% for predicting no change", "least_change_taken_as_resolved": "17%"}}, "failed": {"refractive index": "an error in a change of 76%, against a bar of 3.5% and 18% for predicting no change"}}, "caution": "Some of these results are doubtful; see the notes after them.", "density_g_per_cm3": {"mean": 2.318, "standard_error": 0.0, "cells": 6}, "youngs_modulus_gpa": {"mean": 117.756, "standard_error": 2.265, "cells": 6}, "refractive_index": {"mean": 3.685, "standard_error": 0.057, "cells": 3}, "static_dielectric_constant": {"mean": 12.916, "standard_error": 0.359, "cells": 3}, "mean_coordination": {"mean": 3.768, "standard_error": 0.008, "cells": 6}, "mean_bond_length_angstrom": {"mean": 2.171, "standard_error": 0.002, "cells": 6}, "formation_energy_ev_per_atom": {"mean": -0.104, "standard_error": 0.008, "cells": 6}, "pressure_gpa": {"mean": -1.079, "standard_error": 0.322, "cells": 6}, "reuss_lower_bound_on_youngs_modulus_gpa": 115.602, "neighbours": {"H": {"N": {"number": 0.083, "median_distance_angstrom": 1.02}, "Si": {"number": 0.958, "median_distance_angstrom": 1.492}}, "N": {"H": {"number": 0.051, "median_distance_angstrom": 1.02}, "Si": {"number": 2.949, "median_distance_angstrom": 1.754}}, "Si": {"H": {"number": 0.148, "median_distance_angstrom": 1.492}, "N": {"number": 0.748, "median_distance_angstrom": 1.754}, "Si": {"number": 3.067, "median_distance_angstrom": 2.374}}}, "notes_on_the_results": {"remarks": ["Cell 2 gave no response to a field. Its gap in r²SCAN is under 0.25 eV, which is too narrow for a finite field.", "Cell 1's response to a field is kept, but is doubtful. Its gap in r²SCAN is under 0.25 eV on the spectrum's finer mesh, and defect levels often inflate such a cell's ε∞, which here is 11.0.", "Where a cell's gap on that mesh is over 0.25 eV, ε∞ is 10.5, 10.3.", "HSE06's highest filled and lowest empty levels at Γ, which may be a defect's, lie 0.81, 0.38, 1.24, 1.11 eV apart in the cells. It puts the six levels on each side of the gap 0.40 eV further apart, on average, than r²SCAN does.", "The cells' own indices are 3.573, 3.768, 3.711.", "These cells' mean spectrum absorbs at the index's wavelength (α is about 100,000 cm⁻¹), so that figure is the real part."]}, "run_times": ["melt and quenches on learned NEPs in LAMMPS, and an anneal on PET-MAD-S 1.6, 6 runs (105 to 110 atoms): 2,527 to 6,731 s each on 4 vCPUs (AMD EPYC, Intel Xeon).", "r²SCAN+rVV10 relaxation in VASP, 6 runs (105 to 110 atoms): 352 to 1,519 s each on 16 vCPUs (AMD EPYC, Intel Xeon).", "r²SCAN response to a field in VASP, 3 runs (105 to 110 atoms): 828 to 2,725 s each on 16 vCPUs (AMD EPYC, Intel Xeon).", "r²SCAN+rVV10 force constants in VASP, 3 runs (105 to 110 atoms): 599 to 1,226 s each on 16 vCPUs (AMD EPYC, Intel Xeon).", "r²SCAN+rVV10 elastic constants in VASP, 6 runs (105 to 110 atoms): 981 to 1,305 s each on 16 vCPUs (AMD EPYC, Intel Xeon).", "HSE06 levels in VASP, 4 runs (105 to 110 atoms): 115 to 162 s each on 16 vCPUs (AMD EPYC, Intel Xeon).", "r²SCAN optical spectrum in VASP, 4 runs (105 to 110 atoms): 547 to 886 s each on 16 vCPUs (AMD EPYC, Intel Xeon).", "r²SCAN response to a field in VASP, with no result: 92 s on 16 vCPUs (AMD EPYC)."]}